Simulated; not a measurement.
{"formula": "C13H10Br2N2O", "space_group": "C2/c", "property": "electric field gradients and quadrupole couplings", "method": {"name": "r²SCAN+rVV10", "program": "dft", "known_error": "In our tests on 74 crystals, 83 quadrupole couplings of various elements lay typically 10% from the measured ones, and within 25% four times in five, though small ones can be far off."}, "notes": ["The gradients are for atoms at rest. Vzz is the tensor's principal value of largest size. A coupling is the size of eQVzz/h, for the isotope's tabulated quadrupole moment Q (Stone, IAEA, INDC(NDS)-0833, 2021). A site's number counts its element's sites in the structure's order.", "Our tests had no ²H, and no ¹⁴N in a molecule. Where water or a CH₃, NH₃ or NH₄ group turns, a measured coupling is an average, and can be far smaller.", "The remaining notes are on the crystal's structure and ground state.", "In a crystal of molecules, the gap in r²SCAN+rVV10 was typically 35 to 45% narrower than by G₀W₀ in our tests."], "caution": "Some of these results are doubtful; see the notes after them.", "values": {"sites": {"C1": {"Vzz_1e21_V_per_m2": 2.4, "asymmetry": 0.32}, "C2": {"Vzz_1e21_V_per_m2": 2.43, "asymmetry": 0.1}, "C3": {"Vzz_1e21_V_per_m2": -2.88, "asymmetry": 0.07}, "C4": {"Vzz_1e21_V_per_m2": 2.55, "asymmetry": 0.17}, "C5": {"Vzz_1e21_V_per_m2": 2.54, "asymmetry": 0.12}, "C6": {"Vzz_1e21_V_per_m2": -3.3, "asymmetry": 0.78}, "C7": {"Vzz_1e21_V_per_m2": 2.79, "asymmetry": 0.2}, "H1": {"Vzz_1e21_V_per_m2": 3.17, "asymmetry": 0.22, "isotope": "2H", "quadrupole_coupling_size_MHz": 0.219, "highest_NQR_line_MHz": 0.176}, "H2": {"Vzz_1e21_V_per_m2": 2.95, "asymmetry": 0.06, "isotope": "2H", "quadrupole_coupling_size_MHz": 0.204, "highest_NQR_line_MHz": 0.156}, "H3": {"Vzz_1e21_V_per_m2": 2.85, "asymmetry": 0.06, "isotope": "2H", "quadrupole_coupling_size_MHz": 0.197, "highest_NQR_line_MHz": 0.151}, "H4": {"Vzz_1e21_V_per_m2": 2.88, "asymmetry": 0.07, "isotope": "2H", "quadrupole_coupling_size_MHz": 0.199, "highest_NQR_line_MHz": 0.153}, "H5": {"Vzz_1e21_V_per_m2": 2.86, "asymmetry": 0.07, "isotope": "2H", "quadrupole_coupling_size_MHz": 0.197, "highest_NQR_line_MHz": 0.151}, "O": {"Vzz_1e21_V_per_m2": -12.6, "asymmetry": 0.82, "isotope": "17O", "quadrupole_coupling_size_MHz": 7.81, "highest_NQR_line_MHz": 2.13}, "N": {"Vzz_1e21_V_per_m2": -8.9, "asymmetry": 0.3, "isotope": "14N", "quadrupole_coupling_size_MHz": 4.4, "highest_NQR_line_MHz": 3.63}, "Br": {"Vzz_1e21_V_per_m2": 73.4, "asymmetry": 0.11, "Vzz_axis": "towards a neighbouring C", "isotope": "79Br", "quadrupole_coupling_size_MHz": 548, "highest_NQR_line_MHz": 274}}}, "structure": {"cell": {"a": 27.844, "b": 4.593, "c": 9.556, "beta": 93.68}, "sites": [["C", "4e", 0, 0.1422, 0.25], ["C", "8f", 0.0679, 0.3248, 0.4972], ["C", "8f", 0.0742, 0.1042, 0.3998], ["C", "8f", 0.1073, 0.4401, 0.5747], ["C", "8f", 0.1203, -0.0045, 0.3834], ["C", "8f", 0.1529, 0.3294, 0.556], ["C", "8f", 0.1598, 0.1065, 0.4617], ["H", "8f", 0.0353, 0.2367, 0.8011], ["H", "8f", 0.0323, 0.4034, 0.5152], ["H", "8f", 0.1024, 0.3877, 0.15], ["H", "8f", 0.1253, 0.1775, 0.8088], ["H", "8f", 0.1954, 0.0211, 0.4483], ["O", "4e", 0, 0.4122, 0.25], ["N", "8f", 0.0349, 0.0188, 0.8209], ["Br", "8f", 0.2066, 0.4834, 0.6645]], "relaxed_in": "r²SCAN+rVV10", "starting_structure": "a measured one from the Crystallography Open Database"}, "ground_state": {"method": "r²SCAN+rVV10", "program": "dft", "energy_above_hull_meV_per_atom": 281, "magnetic_order": "none"}, "notes_on_the_results": {"notes": ["Among the atoms of Br, Vzz lies along 2 different directions.", "By Löwdin's projections, Br's p orbital along the axis of Vzz holds 1.20 electrons, and the two across it 1.94 each on average. These counts move charge from anions to cations, so they compare only between sites with like neighbours, and to about 0.03 electron. In our tests such counts followed large changes of a gradient, but not always those of about 10%.", "Where the asymmetry is near 1, Vzz's sign and axis say little.", "The remaining notes are on the crystal's structure and ground state.", "Its volume ends 6% smaller than in the measured structure from which it began. The calculation leaves out thermal and zero-point expansion."]}, "run_times": {"this_property": ["r²SCAN+rVV10 single point with electric field gradients (56 atoms, 60 k-points): 19 s on 16 vCPUs (Intel Xeon).", "r²SCAN+rVV10 single point (56 atoms, 60 k-points): 41 s on 16 vCPUs (Intel Xeon).", "Together these used 16 vCPU-minutes."]}}